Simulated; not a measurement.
{"material": "amorphous Al₄₄Ge₂₉Si₂₁B₆ oxide", "family": "silicate glasses and oxynitrides", "design": {"base": "Al", "second": "Ge", "second_percent": 29, "third": "Si", "third_percent": 21, "fourth": "B", "fourth_percent": 6, "nitrogen": 0}, "nominal_atomic_percent": {"Al": 16.0, "B": 2.18, "Ge": 10.55, "O": 63.64, "Si": 7.64}, "method": "One cell of this glass, which learned potentials quenched from the melt and DFT then relaxed. One cell's values scatter about the glass's. Springs kept the hot anions from pairing. So fast a quench leaves more disorder than a real glass has, and the composition may really crystallise or unmix. VASP then calculated the cells in r²SCAN+rVV10 at one k-point, without spin. A cell counts as relaxed if no force is over 0.15 eV/Å. A learned potential proposes how the ions follow a strain or a field, and directions in which it slides are pinned. That can leave one cell's modulus a fifth too high. The moduli are Voigt's averages, an upper bound. Neighbours are counted within 1.32 times the cation's usual distance to its three nearest anions, and their means are over the cations. The mean bond length averages each kind of bond's median. The formation energy is from the elements' crystals and molecules, whose runs had their own cutoff and k-meshes, with no correction. The electrons' responses are plain r²SCAN's. The spectrum is of independent electrons on a finer mesh, with the empty bands raised by HSE06's shift. Tauc's line is fitted where α is 30,000 to 200,000 per cm, and no gap is given where it ends well below the cells' lowest transitions. The index is at 633 nm, from ε∞ in a finite field, with that spectrum's dispersion.", "check_against_measurements": {"summary": "Against measurements on dense films and bulk glasses of oxides and oxynitrides, this method's mean error, and its root-mean-square error in a change, were: density 1% low and 5% (45 cases); Young's modulus 18% low and 21% (29 cases); index 1% high and 3% (34 cases); dielectric constant κ 3% low and 37% (76 cases); Tauc gap 13% low and 23% (31 cases, and 1 with no value). Over amorphous materials of all sorts, they were 1% high and 2% for 50 bond lengths, and 1% high and 13% for 53 coordination numbers. No formation energy or thermal conductivity was compared.", "properties": {"density": {"bar": "met", "least_change_taken_as_resolved": "12%"}, "Young's modulus": {"bar": "missed, with an error in a change of 21% (23% among films), against a bar of 11% and 64% for predicting no change", "least_change_taken_as_resolved": "26%"}, "refractive index": {"bar": "missed, with an error in a change of 4.1% among films, against a bar of 3.5% and 19% for predicting no change", "least_change_taken_as_resolved": "7%"}, "dielectric constant κ": {"bar": "missed, with an error in a change of 37% (45% among films), against a bar of 15% and 90% for predicting no change", "least_change_taken_as_resolved": "45%"}, "Tauc gap": {"bar": "missed, with an error in a change of 23%, against a bar of 9% and 39% for predicting no change", "least_change_taken_as_resolved": "26%"}, "mean bond length": {"bar": "missed, with an error in a change of 2.7% among films, against a bar of 2% and 22% for predicting no change", "least_change_taken_as_resolved": "4%"}, "mean coordination number": {"bar": "missed, with an error in a change of 13% (15% among films), against a bar of 10% and 69% for predicting no change", "least_change_taken_as_resolved": "17%"}}}, "atoms_in_the_cell": {"Al": 16, "B": 2, "Ge": 11, "O": 63, "Si": 7}, "density_g_per_cm3": 2.978, "youngs_modulus_gpa": 58.953, "mean_coordination": 4.111, "mean_bond_length_angstrom": 1.734, "formation_energy_ev_per_atom": -2.537, "static_dielectric_constant": 5.922, "refractive_index": 1.591, "tauc_gap_ev": 4.868, "bulk_modulus_gpa": 31.564, "shear_modulus_gpa": 24.797, "electronic_dielectric_constant": 2.491, "hse06_gap_between_levels_at_gamma_ev": 4.8, "failures": [], "structure_from_the_learned_potential": {"cubic_cell_side_angstrom": 11.262, "positions_angstrom": {"Al": [[4.022, 1.621, 4.636], [6.87, 7.335, 2.89], [2.629, 3.574, 8.554], [11.156, 7.036, 11.182], [6.06, 9.023, 1.064], [0.622, 4.694, 4.242], [5.977, 10.621, 7.948], [2.789, 2.96, 2.722], [2.427, 8.624, 8.196], [8.948, 10.04, 2.416], [6.358, 0.171, 5.663], [3.507, 10.754, 2.68], [8.402, 5.757, 9.889], [6.613, 7.684, 9.09], [4.07, 7.228, 0.822], [8.788, 9.056, 7.975]], "B": [[8.95, 11.241, 6.2], [0.518, 7.525, 4.041]], "Ge": [[0.58, 1.976, 10.383], [3.794, 10.297, 10.427], [6.323, 0.63, 2.538], [9.407, 3.451, 8.904], [10.952, 10.465, 0.643], [8.176, 8.799, 4.94], [5.159, 4.876, 10.274], [9.437, 2.884, 5.619], [4.519, 2.116, 0.368], [8.746, 4.866, 3.534], [10.19, 6.881, 5.917]], "O": [[9.403, 10.566, 7.224], [7.031, 9.252, 8.193], [9.583, 9.182, 9.506], [5.228, 10.151, 6.275], [4.541, 8.889, 0.035], [1.254, 3.867, 2.72], [8.069, 3.969, 9.856], [9.23, 9.792, 0.56], [0.215, 7.879, 5.336], [3.551, 9.991, 4.235], [0.37, 8.685, 0.669], [9.415, 9.01, 3.788], [0.485, 0.235, 10.777], [4.929, 10.794, 9.255], [5.206, 3.108, 10.351], [0.241, 6.278, 3.589], [6.667, 0.782, 7.217], [10.14, 5.088, 9.404], [9.32, 1.144, 5.633], [7.95, 0.231, 2.639], [2.675, 6.965, 7.852], [10.905, 6.026, 7.192], [0.509, 7.094, 9.542], [2.365, 10.033, 1.608], [7.507, 8.844, 2.09], [5.887, 1.935, 1.496], [3.199, 1.233, 3.097], [4.299, 5.467, 6.266], [1.053, 8.513, 3.288], [4.123, 5.698, 0.082], [5.421, 7.52, 1.898], [10.489, 2.148, 9.265], [7.871, 10.532, 5.389], [7.584, 5.765, 2.655], [3.39, 3.155, 1.148], [9.316, 7.094, 11.151], [10.953, 3.501, 5.09], [2.475, 7.359, 1.389], [6.542, 5.978, 10.171], [8.969, 8.108, 6.41], [9.018, 3.473, 7.214], [10.607, 10.881, 2.249], [5.196, 7.223, 8.2], [3.751, 0.519, 0.171], [0.16, 2.897, 0.558], [8.231, 7.091, 8.728], [10.006, 4.27, 2.434], [5.274, 10.511, 2.064], [2.673, 9.566, 6.806], [9.181, 5.912, 4.908], [1.294, 4.628, 8.667], [2.133, 2.294, 9.676], [4.084, 4.86, 8.781], [1.98, 5.089, 5.19], [6.798, 7.871, 4.561], [2.45, 9.488, 9.688], [8.236, 3.433, 4.422], [5.723, 1.048, 4.247], [3.041, 3.252, 6.899], [0.304, 5.566, 0.717], [3.692, 3.358, 4.368], [3.48, 0.702, 5.944], [7.096, 8.607, 10.757]], "Si": [[8.755, 8.617, 10.749], [1.632, 8.621, 1.811], [3.242, 4.326, 5.731], [0.085, 4.207, 1.506], [3.627, 10.349, 5.803], [0.219, 5.769, 8.668], [4.081, 6.199, 7.717]]}}, "structure_relaxed_by_dft": {"cubic_cell_side_angstrom": 11.106, "positions_angstrom": {"Al": [[3.872, 1.61, 4.647], [6.724, 7.195, 2.87], [2.707, 3.496, 8.36], [11.036, 6.998, 10.862], [5.928, 8.907, 1.084], [0.636, 4.669, 4.208], [5.868, 10.513, 7.895], [2.771, 2.962, 2.645], [2.084, 8.336, 8.155], [8.823, 9.892, 2.455], [6.246, 0.163, 5.617], [3.419, 10.607, 2.687], [8.333, 5.716, 9.783], [6.513, 7.627, 9.001], [3.984, 7.087, 0.786], [8.704, 8.84, 7.893]], "B": [[8.898, 11.014, 6.109], [0.512, 7.628, 4.223]], "Ge": [[0.676, 1.964, 10.184], [3.629, 10.116, 10.288], [6.224, 0.651, 2.536], [9.326, 3.426, 8.743], [10.842, 10.352, 0.693], [7.999, 8.608, 4.925], [5.128, 4.785, 10.084], [9.321, 2.795, 5.505], [4.422, 2.056, 0.303], [8.555, 4.75, 3.448], [10.068, 6.72, 5.678]], "O": [[9.356, 10.315, 7.109], [6.961, 9.179, 8.124], [9.522, 9.078, 9.422], [5.1, 10.015, 6.258], [4.437, 8.728, 0.027], [1.274, 3.945, 2.653], [8.054, 3.925, 9.798], [9.109, 9.707, 0.612], [0.192, 8.02, 5.488], [3.436, 9.826, 4.233], [0.36, 8.54, 0.664], [9.271, 8.782, 3.775], [0.524, 0.243, 10.638], [4.777, 10.69, 9.163], [5.178, 3.016, 10.137], [0.04, 6.325, 3.942], [6.567, 0.819, 7.151], [10.054, 5.108, 9.163], [9.308, 1.059, 5.539], [7.858, 0.262, 2.656], [2.616, 6.766, 7.645], [10.883, 5.771, 6.864], [0.571, 7.115, 9.161], [2.312, 9.871, 1.582], [7.377, 8.716, 2.105], [5.782, 1.927, 1.462], [3.083, 1.235, 3.078], [4.395, 5.448, 6.08], [1.06, 8.43, 3.316], [4.012, 5.593, 11.088], [5.3, 7.381, 1.878], [10.469, 2.149, 9.021], [7.749, 10.359, 5.333], [7.379, 5.617, 2.552], [3.295, 3.126, 1.048], [9.209, 7.0, 10.996], [10.838, 3.438, 5.0], [2.426, 7.172, 1.46], [6.487, 5.916, 10.037], [8.803, 7.872, 6.342], [8.831, 3.411, 7.079], [10.509, 10.721, 2.319], [5.118, 7.19, 8.1], [3.608, 0.481, 0.218], [0.196, 2.881, 0.506], [8.151, 7.059, 8.634], [9.908, 4.336, 2.366], [5.174, 10.363, 2.068], [2.541, 9.352, 6.829], [8.837, 5.75, 4.889], [1.347, 4.511, 8.581], [2.255, 2.205, 9.486], [4.126, 4.762, 8.554], [2.057, 5.13, 5.019], [6.583, 7.741, 4.529], [2.289, 9.246, 9.625], [8.124, 3.241, 4.26], [5.577, 1.037, 4.229], [3.072, 3.238, 6.679], [0.358, 5.554, 0.589], [3.722, 3.355, 4.215], [3.3, 0.672, 5.933], [6.983, 8.529, 10.647]], "Si": [[8.636, 8.543, 10.644], [1.599, 8.458, 1.821], [3.314, 4.347, 5.54], [0.124, 4.216, 1.42], [3.477, 10.156, 5.821], [0.314, 5.672, 8.37], [4.083, 6.137, 7.535]]}}, "run_times": ["melt and quench on the learned potential PET-MAD-S 1.6 (with VASP's single points, to correct its pressure), 6 runs (96 to 102 atoms): 6,460 to 9,452 s each on 4 vCPUs (AMD EPYC).", "r²SCAN+rVV10 relaxation in VASP, 6 runs (96 to 102 atoms): 393 to 1,237 s each on 16 vCPUs (AMD EPYC, Intel Xeon).", "r²SCAN response to a field in VASP, 4 runs (99 to 102 atoms): 1,064 to 2,238 s each on 16 vCPUs (AMD EPYC, Intel Xeon).", "r²SCAN response to a field in VASP (again, by damped steps, as the Born charges had missed their sum rule), 2 runs (99 to 102 atoms): 1,846 to 2,307 s each on 16 vCPUs (AMD EPYC, Intel Xeon).", "r²SCAN+rVV10 force constants in VASP, 4 runs (99 to 102 atoms): 827 to 1,259 s each on 16 vCPUs (AMD EPYC, Intel Xeon).", "r²SCAN+rVV10 elastic constants in VASP, 6 runs (96 to 102 atoms): 854 to 2,881 s each on 16 vCPUs (AMD EPYC, Intel Xeon).", "HSE06 levels in VASP, 4 runs (99 to 102 atoms): 160 to 266 s each on 16 vCPUs (AMD EPYC, Intel Xeon).", "r²SCAN optical spectrum in VASP, 4 runs (99 to 102 atoms): 624 to 728 s each on 16 vCPUs (AMD EPYC, Intel Xeon)."]}